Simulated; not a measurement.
{"material": "amorphous Sb₅₀Ga₁₃Si₇S₃₀", "nominal_atomic_percent": {"Ga": 13.0, "S": 30.0, "Sb": 50.0, "Si": 7.0}, "how_its_cells_were_made": "A learned potential (a NEP) cooled 6 melts of about 100 atoms (starting temperature 1200 K) at 0.7 K/ps, under 0.3 GPa, and another, PET-MAD, annealed them. VASP, in r²SCAN+rVV10 without spin, then relaxed each glass's atoms and volume at 0 K. The melts were cooled under a load, which was chosen to bring six trial glasses near their measured densities. So fast a quench leaves more disorder than a real glass has, and the composition may really crystallise or unmix.", "caution": "Some of these results are doubtful; see the notes after them.", "cell": "Number 1 of 6. One cell's values scatter about the glass's.", "atoms_in_the_cell": {"Ga": 13, "S": 29, "Sb": 49, "Si": 7}, "structure": {"method": "A learned potential's quench, last relaxed in r²SCAN+rVV10 by our DFT code.", "cubic_cell_side_angstrom": 14.021, "positions_angstrom": {"Ga": [[14.02, 9.89, 6.26], [0.42, 7.52, 11.29], [4.83, 1.85, 9.76], [1.65, 12.61, 1.64], [0.44, 5.87, 7.99], [3.44, 9.29, 11.16], [9.78, 13.04, 10.13], [5.79, 12.33, 9.93], [1.8, 4.11, 11.21], [2.54, 13.54, 7.74], [12.05, 4.84, 0.64], [10.51, 1.89, 12.08], [0.26, 2.0, 13.8]], "S": [[6.42, 2.93, 8.55], [7.73, 8.42, 11.4], [11.9, 10.77, 5.89], [10.19, 8.79, 8.29], [3.05, 4.45, 13.05], [5.17, 1.5, 11.96], [9.23, 5.75, 12.83], [2.73, 2.8, 9.51], [4.69, 13.9, 8.56], [9.39, 11.1, 0.97], [10.45, 0.36, 13.96], [6.06, 5.27, 11.3], [1.2, 9.56, 10.9], [8.36, 2.6, 12.08], [7.34, 13.46, 13.5], [5.38, 6.16, 8.04], [8.64, 5.61, 9.33], [13.92, 2.92, 11.71], [12.5, 10.85, 9.3], [7.58, 13.91, 10.05], [11.33, 0.62, 10.38], [1.68, 6.07, 10.03], [9.84, 11.48, 11.74], [0.44, 6.94, 13.5], [13.51, 8.01, 7.7], [2.56, 5.96, 2.04], [12.17, 7.56, 10.91], [0.19, 3.9, 1.15], [9.53, 12.26, 7.97]], "Sb": [[3.7, 10.51, 5.13], [5.28, 4.62, 3.81], [6.73, 9.23, 2.94], [10.39, 3.41, 2.2], [0.48, 12.56, 4.06], [2.37, 2.16, 3.64], [2.85, 13.79, 5.1], [13.72, 12.2, 12.33], [6.57, 10.16, 8.61], [11.7, 4.3, 12.05], [12.86, 10.13, 2.06], [2.53, 0.76, 0.35], [12.88, 13.9, 0.51], [0.95, 0.97, 9.24], [4.01, 8.87, 8.54], [0.14, 2.36, 6.89], [12.16, 0.19, 4.12], [5.96, 0.43, 5.5], [4.79, 7.79, 4.5], [3.27, 8.34, 1.65], [2.18, 13.57, 11.81], [4.13, 11.67, 2.33], [3.47, 3.68, 5.84], [2.02, 6.16, 5.92], [6.22, 11.57, 6.11], [8.63, 1.36, 4.84], [5.77, 10.52, 0.18], [11.16, 7.52, 4.31], [7.47, 6.97, 1.44], [12.29, 0.19, 6.97], [4.85, 2.28, 2.09], [11.69, 7.5, 1.5], [9.39, 8.23, 13.66], [4.68, 8.0, 13.21], [12.61, 4.1, 8.52], [6.15, 13.69, 2.77], [6.96, 7.25, 6.45], [7.58, 4.58, 5.46], [12.54, 3.2, 4.11], [13.86, 6.25, 3.9], [9.2, 13.03, 3.22], [2.11, 10.9, 7.71], [9.19, 5.68, 3.36], [0.79, 9.04, 3.83], [9.9, 1.74, 7.35], [0.99, 10.44, 0.21], [8.56, 10.57, 4.77], [10.89, 4.21, 6.28], [4.25, 11.66, 11.97]], "Si": [[12.13, 8.73, 9.18], [9.31, 12.53, 13.48], [7.2, 0.9, 11.92], [6.61, 4.9, 9.28], [7.93, 6.36, 11.24], [10.98, 10.74, 7.8], [1.58, 5.35, 0.25]]}}, "density": {"method": "The volume that VASP's r²SCAN+rVV10 gave after the learned potential's quench.", "known_error": "It was about 4% under the measured density in 32 chalcogenide glasses and films.", "g_per_cm3": 4.82}, "thermal_conductivity": {"method": "Calculated by the harmonic theory of Allen and Feldman, in r²SCAN+rVV10 without spin, by our plane-wave PAW DFT code. That relaxed the cell's atoms again at its volume, to 0.003 eV/Å, and found its force constants by perturbation theory, at 420 eV and Γ. They were interpolated to 4×4×4 wavevectors. The long-ranged forces of the Born charges are left out in this cell, where the filled and empty levels at that k-point, which may be a defect's, lie within 0.5 eV, and the levels there are smeared by 0.05 eV. A mode's diffusivity sums its couplings to the others by the heat flux, and we gave that sum's delta function a Gaussian's standard deviation of 0.48 meV, which is four spacings of the lower half of the modes. The modes have Bose–Einstein statistics, and the structure is frozen at every temperature. Anharmonicity, the long free paths of sound waves, any electrons' heat and a film's interfaces are left out.", "known_error": "It usually reads low, and it failed its check on changes. For about 35 chalcogenide glasses and films at room temperature, it gave a median of about 0.75 of the measured value, and 0.6 to 1.15 for eight in ten. Most bulk selenides read about 0.7, as did Ge₂Sb₂Te₅, the best-measured film, while one laboratory's films and two Te-rich glasses mostly read high. It followed the changes among bulk Ge–Ga–Se glasses, but among like tellurides it did worse than assuming none. Other temperatures are unchecked, and many such glasses soften or crystallise below 600 K.", "at_300_k_w_per_m_k": 0.155, "along_x_y_and_z_at_300_k_w_per_m_k": [0.154, 0.162, 0.15], "by_temperature_w_per_m_k": {"100 K": 0.139, "150 K": 0.148, "200 K": 0.152, "250 K": 0.154, "300 K": 0.155, "400 K": 0.156, "500 K": 0.157, "600 K": 0.157}}, "notes_on_the_results": {"caution": ["Some or all of this glass's cells have partly unmixed, into domains about as wide as a cell. So the values can depend on the cell's size, and needn't be a uniform glass's."]}, "run_times": ["r²SCAN+rVV10 relaxation, perturbation theory and Allen–Feldman sums in our DFT code (98 atoms): 2,346 s on 16 vCPUs (AMD EPYC)."]}